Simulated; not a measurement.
{"formula": "YAgOTe", "space_group": "P4/nmm", "property": "phonon spectrum", "method": {"name": "harmonic phonons by finite displacements in r²SCAN", "program": "The DFT code for the forces and phonopy 4.13 for the interpolation, with our own scripts for the force constants and sums", "known_error": "In our tests of r²SCAN on insulators without moments, the highest optical frequency at Γ, without any longitudinal shift, was typically 1.3% from the measured one (91 crystals) and the entropy at 298 K 1.2% (62), with nine in ten within about 6 and 4%, but one soft polar mode was 30% too low."}, "notes": ["The force constants are from frozen waves at 8 distinct wavevectors, on a superlattice that is at least 11 Å across.", "The LO–TO splitting is from Born charges and ε∞ found by perturbation theory with r²SCAN.", "The optical frequencies at Γ are without the shift of the longitudinal modes.", "The sums over the modes are given whether or not the crystal survives to each temperature, and leave out anharmonicity and thermal expansion.", "An instability between the calculated wavevectors could be missed, as could a weak one to a uniform strain.", "The Debye temperature is that of a Debye spectrum with the same mean frequency, and can lie far from the usual one, which rests on the sound waves.", "The dispersion's lines are in the reciprocal axes of the conventional cell, and run from Γ up to the wave that doubles the primitive cell. A point with * is interpolated, which is least sure for the lowest branches, and can make a real mode imaginary. At ζ = 0 the longitudinal modes have their shift for that direction.", "The values leave out spin–orbit coupling.", "The remaining notes are on the crystal's structure and ground state.", "r²SCAN puts Cu's and Ag's filled d levels too high, so such a compound's gap is typically 0.6 to 1.1 eV too narrow, and can close.", "With spin–orbit coupling a gap in r²SCAN is usually too narrow, so it needn't be nearer the real one than the gap without."], "values": {"has_imaginary_modes": false, "highest_frequency_cm-1": 545, "optical_frequencies_at_gamma_cm-1": [42, 42, 69, 74, 74, 76, 76, 98, 130, 130, 133, 137, 159, 159, 217, 332, 332, 339, 437, 469, 469], "highest_longitudinal_frequency_at_gamma_cm-1": 532, "frequencies_at_zone_boundary_cm-1": {"Z": [27, 27, 34, 34, 57, 66, 66, 69, 71, 83, 83, 130, 130, 147, 153, 158, 158, 217, 333, 333, 339, 469, 469, 532], "M": [28, 28, 49, 49, 88, 88, 114, 114, 122, 122, 133, 133, 146, 146, 153, 153, 251, 251, 308, 308, 318, 318, 545, 545], "A": [28, 28, 50, 50, 89, 89, 113, 113, 124, 124, 134, 134, 144, 144, 155, 155, 250, 250, 308, 308, 319, 319, 543, 543], "X": [53, 53, 54, 54, 87, 87, 96, 96, 103, 103, 126, 126, 131, 131, 135, 135, 222, 222, 355, 355, 407, 407, 477, 477], "R": [53, 53, 55, 55, 87, 87, 95, 95, 99, 99, 128, 128, 131, 131, 135, 135, 223, 223, 352, 352, 407, 407, 480, 480]}, "dispersion_cm-1": {"(ζ, 0, 0)": {"ζ = 0": [0, 0, 0, 42, 42, 69, 74, 74, 76, 98, 101, 130, 130, 133, 137, 159, 159, 217, 332, 339, 417, 437, 469, 469], "ζ = 1/8*": [23, 25, 36, 53, 57, 70, 74, 77, 79, 98, 108, 127, 128, 133, 138, 157, 171, 212, 337, 338, 421, 428, 465, 475], "ζ = 1/4*": [41, 45, 52, 66, 70, 71, 75, 93, 95, 104, 118, 121, 124, 131, 137, 153, 195, 208, 337, 354, 394, 449, 453, 482], "ζ = 3/8*": [49, 54, 55, 62, 76, 80, 81, 102, 110, 113, 116, 120, 126, 128, 135, 146, 215, 216, 343, 372, 378, 433, 466, 483], "ζ = 1/2": [53, 53, 54, 54, 87, 87, 96, 96, 103, 103, 126, 126, 131, 131, 135, 135, 222, 222, 355, 355, 407, 407, 477, 477]}, "(ζ, ζ, 0)": {"ζ = 0": [0, 0, 0, 42, 42, 69, 74, 74, 76, 98, 101, 130, 130, 133, 137, 159, 159, 217, 332, 339, 417, 437, 469, 469], "ζ = 1/8*": [26, 31, 51, 52, 65, 72, 74, 82, 90, 97, 114, 122, 128, 132, 139, 165, 174, 210, 324, 340, 410, 446, 453, 486], "ζ = 1/4": [30, 51, 52, 75, 78, 86, 94, 101, 105, 107, 108, 124, 130, 133, 142, 166, 207, 221, 314, 335, 372, 405, 495, 513], "ζ = 3/8*": [29, 50, 50, 54, 88, 90, 112, 112, 113, 118, 122, 124, 141, 145, 146, 160, 238, 242, 308, 325, 337, 341, 532, 536], "ζ = 1/2": [28, 28, 49, 49, 88, 88, 114, 114, 122, 122, 133, 133, 146, 146, 153, 153, 251, 251, 308, 308, 318, 318, 545, 545]}, "(0, 0, ζ)": {"ζ = 0": [0, 0, 0, 42, 42, 69, 74, 74, 76, 76, 101, 130, 130, 133, 159, 159, 160, 217, 332, 332, 339, 469, 469, 532], "ζ = 1/8*": [8, 8, 16, 41, 41, 69, 71, 71, 78, 78, 98, 130, 130, 135, 159, 159, 159, 217, 332, 332, 339, 469, 469, 532], "ζ = 1/4*": [16, 16, 33, 39, 39, 69, 69, 69, 81, 81, 89, 130, 130, 140, 157, 158, 158, 217, 332, 332, 339, 469, 469, 532], "ζ = 3/8*": [23, 23, 37, 37, 47, 67, 67, 69, 79, 82, 82, 130, 130, 144, 155, 158, 158, 217, 333, 333, 339, 469, 469, 532], "ζ = 1/2": [27, 27, 34, 34, 57, 66, 66, 69, 71, 83, 83, 130, 130, 147, 153, 158, 158, 217, 333, 333, 339, 469, 469, 532]}}, "density_of_states": {"bin_width_cm-1": 40, "percent_of_modes": [3, 19, 22, 22, 2, 6, 1, 1, 9, 3, 2, 3, 5, 2]}, "mean_frequency_cm-1": 185, "mean_frequency_by_element_cm-1": {"Ag": 85, "Y": 163, "O": 394, "Te": 98}, "debye_temperature_of_the_mean_frequency_K": 355, "widest_gap_cm-1": 56, "branch_groups": [{"branches": 18, "range_cm-1": [0, 251], "kinetic_energy_percent": {"Ag": 33, "Te": 33, "Y": 32}}, {"branches": 6, "range_cm-1": [307, 545], "kinetic_energy_percent": {"O": 96}}], "zero_point_energy_meV_per_atom": 34.4, "vibrational_free_energy_meV_per_atom": {"50 K": 33, "100 K": 28, "200 K": 6, "298 K": -26, "600 K": -167, "1000 K": -412}, "vibrational_entropy_J_per_K_mol_atoms": {"50 K": 5.6, "100 K": 14.4, "200 K": 27.1, "298 K": 35.8, "600 K": 52.4, "1000 K": 64.9}, "isochoric_heat_capacity_J_per_K_mol_atoms": {"50 K": 9.3, "100 K": 15.7, "200 K": 20.8, "298 K": 22.7, "600 K": 24.3, "1000 K": 24.7}, "isochoric_specific_heat_at_298_K_J_per_g_K": 0.267, "mean_on_site_force_constant_N_per_m": {"Ag": 55, "Y": 166, "O": 155, "Te": 81}, "rms_displacement_along_one_axis_at_298_K_Å": {"Ag": 0.135, "Y": 0.079, "O": 0.083, "Te": 0.099}, "rms_displacement_along_one_axis_at_0_K_Å": {"Ag": 0.048, "Y": 0.038, "O": 0.055, "Te": 0.04}, "rms_displacement_by_axis_at_298_K_Å": {"Ag": {"c": 0.137, "perpendicular to c": 0.134}, "Y": {"c": 0.085, "perpendicular to c": 0.076}, "O": {"c": 0.093, "perpendicular to c": 0.077}, "Te": {"c": 0.09, "perpendicular to c": 0.103}}}, "structure": {"origin_choice": 2, "cell": {"a": 4.04, "c": 10.012}, "sites": [["Ag", "2a", 0.75, 0.25, 0], ["Y", "2c", 0.25, 0.25, 0.3954], ["O", "2b", 0.75, 0.25, 0.5], ["Te", "2c", 0.25, 0.25, 0.7903]], "relaxed_in": "r²SCAN", "starting_structure": "a calculated one from the Alexandria database"}, "ground_state": {"method": "r²SCAN", "program": "dft", "energy_above_hull_meV_per_atom": 36, "magnetic_order": "none"}, "notes_on_the_results": {"notes": ["The zone's boundary is listed only where a wave doubles the cell. The softest mode there has 78% of its kinetic energy on Ag and 22% on Te, and moves the atoms mostly perpendicular to c. Ag moves furthest."]}, "run_times": {"this_property": ["r²SCAN single point, 9 runs (8 atoms, 128 k-points): 11 to 29 s each on 4 vCPUs (AMD EPYC), summing to 3.4 min.", "r²SCAN single point, 23 runs: from 13 s (16 atoms, 64 k-points) to 37 s (32 atoms, 32 k-points) on 16 vCPUs (AMD EPYC), summing to 8.3 min.", "r²SCAN DFPT permittivity and Born charges with their ground state (8 atoms, 100 k-points, further k-points of its own for the field's response): 80 s on 4 vCPUs (AMD EPYC).", "phonopy, phonon spectrum and thermal properties from given force constants (8 atoms): 2 s on 4 vCPUs (AMD EPYC).", "phonopy, phonon density of states from given force constants (8 atoms): 2 s on 4 vCPUs (AMD EPYC).", "phonopy, phonon dispersion from given force constants (8 atoms): 2 s on 4 vCPUs (AMD EPYC).", "Together these used 2.5 vCPU-hours."]}}